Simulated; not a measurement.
{"formula": "Al2Mo3O12", "space_group": "Pbcn", "property": "core-level shift in X-ray photoemission", "of": {"line": "Mo 3d", "reference": "molybdenum, in space group 229"}, "method": {"name": "r²SCAN without spin–orbit coupling, with a core electron taken out of one atom in a supercell of 68 atoms, and the valence electrons relaxed (ΔSCF). Our own script subtracts the reference crystal's result", "program": "VASP 6.6.1, with our DFT code and pydefect 0.10.1 for a charged supercell's images", "known_error": "In our tests on 16 lines of oxides with a gap, 11 shifts were 0.4 to 1.5 eV above the measured ones, by 1.1 on average, and the others, which were Ti's and those of the narrow-gap Bi₂O₂Se, were up to 0.8 below them."}, "notes": ["The hole leaves the supercell charged. The screening part includes a correction of +0.64 eV for its periodic images, with the electrons' permittivity of 3.0 to 3.1 that our DFT code gives in r²SCAN.", "Counted from the valence band's top, as the known error's measurements of such crystals are too, a shift tells as much of that top as of the atom's charge. Counted from the Fermi level, as most spectra are, the line would lie higher by up to that top's real distance from the conduction band. The top is r²SCAN's, whose error differs between kinds of state, so a small shift between two crystals with unlike tops may be the functional's.", "The sites of Mo are numbered as the structure lists them, and a value without a site is the mean over its atoms.", "A positive shift is a higher binding energy than the reference's. The initial-state part is from the level's depth in the ground state, and the screening part is positive where the hole is screened less well than in the reference. Satellites, vibrations and surfaces are left out.", "The level's depth is from the crystal's own cell, and the screening part from two runs of the supercell with the same settings, with the hole and without. There the hole's atom is a species of its own, and the others may have softer PAW files.", "The reference was calculated at its measured structure.", "The remaining notes are on the crystal's structure and ground state.", "In a wide-gap oxide of Ti, V, Nb, Ta, Mo or W, the gap in r²SCAN is typically 0 to 15% below the measured edge of absorption, by our tests."], "structure": {"cell": {"a": 12.54, "b": 9.047, "c": 9.129}, "sites": [["Al", "8d", 0.1195, 0.2502, 0.0356], ["Mo", "4c", 0, 0.5242, 0.25], ["Mo", "8d", 0.1452, 0.1019, 0.3799], ["O", "8d", 0.0207, 0.1795, 0.4239], ["O", "8d", 0.0628, 0.3652, 0.8826], ["O", "8d", 0.0965, 0.4101, 0.1667], ["O", "8d", 0.1401, 0.0907, 0.9069], ["O", "8d", 0.1723, 0.1365, 0.1935], ["O", "8d", 0.2439, 0.1802, 0.4929]], "relaxed_in": "r²SCAN", "starting_structure": "a calculated one from the Materials Project"}, "values": {"binding_energy_from_the_valence_band_top_eV": 230.01, "binding_energy_shift_eV": 2.11, "initial_state_part_eV": -0.15, "screening_part_eV": 2.26, "binding_energy_from_the_valence_band_top_by_site_eV": {"Mo1": 230.04, "Mo2": 229.99}, "binding_energy_shift_by_site_eV": {"Mo1": 2.14, "Mo2": 2.09}, "initial_state_part_by_site_eV": {"Mo1": -0.13, "Mo2": -0.17}, "screening_part_by_site_eV": {"Mo1": 2.27, "Mo2": 2.26}, "counted_from": "the valence band's top", "reference_counted_from": "the Fermi level"}, "ground_state": {"method": "r²SCAN", "program": "our DFT code", "energy_above_hull_meV_per_atom": 0, "magnetic_order": "none"}, "run_times": {"this_property": ["Our DFT code, r²SCAN DFPT permittivity and Born charges with their ground state (68 atoms, 8 k-points): 6.6 min on 16 vCPUs (AMD EPYC).", "pydefect, image-charge correction: 1 s on 4 vCPUs (Intel Xeon).", "Its runs, timed or not, include those on its reference."]}}